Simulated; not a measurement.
{"formula": "ZrZn2Sn", "space_group": "P4/mmm", "property": "Bader charges", "method": {"name": "r²SCAN, with Bader's analysis of the density", "program": "our DFT code", "known_error": "In our tests on over 100 crystals, our DFT code's and VASP's mean charges of an element differed by 0.01 e in the median, and by about 0.3 e at most, in perchlorates, where our DFT code's match a calculation with all the electrons."}, "notes": ["A Bader charge is not an oxidation state: in a salt it's usually smaller, and in an alloy it also counts how the atoms share the space.", "Our own script averages the atoms' charges, and gives any maximum of the density on a bond between two like atoms of a non-metal or metalloid to those atoms.", "Electrons between the atoms, as in an electride, count as an atom's unless the density has a maximum there.", "The values leave out spin–orbit coupling."], "values": {"mean_charges_e": {"Zr": 1.24, "Zn": -0.32, "Sn": -0.59}, "mean_basin_volumes_Å3": {"Zr": 15.6, "Zn": 16.7, "Sn": 23.4}}, "structure": {"cell": {"a": 4.169, "c": 4.171}, "sites": [["Zr", "1a", 0, 0, 0], ["Zn", "2e", 0, 0.5, 0.5], ["Sn", "1c", 0.5, 0.5, 0]], "relaxed_in": "r²SCAN", "starting_structure": "a calculated one from the Alexandria database"}, "ground_state": {"method": "r²SCAN", "program": "our DFT code", "energy_above_hull_meV_per_atom": 0, "magnetic_order": "none"}, "run_times": {"this_property": ["Our DFT code, r²SCAN single point with Bader charges (4 atoms, 2,662 k-points): 15 s on 4 vCPUs (AMD EPYC)."]}}